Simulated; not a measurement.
{"formula": "Sc11Mg9Ni4", "space_group": "Cmmm", "property": "orbital make-up of the electronic states", "method": {"name": "r²SCAN, with Löwdin's projections of the states", "program": "our DFT code", "known_error": "In our tests on 61 crystals, our DFT code and VASP agreed within 0.05 eV on a centre and 1 point on a share nine times in ten, but another choice of orbitals often changes a share by 10 to 60% of itself, and typically moves a centre by 0.1 eV, or by 0.3 for an early metal's d and 0.7 for a metal's p."}, "notes": ["Our DFT code projects the states on free atoms' orbitals, made orthogonal by Löwdin's method, and our own script averages over energy, so counts and shares are approximate.", "A shell's centre is the mean energy of the middle 80% of its filled states, over all its element's atoms, and its marks are the means around their 10% and 90% points. Its count includes its share of the bonds, so a formally empty shell has one too.", "Energies are from the Fermi level, and states are counted down to −12 eV, or −17 for Sc 3d. A shell may have gaps between its marks, so its centre is a mean and needn't be a level. Weight in a distant band can pull a mark far out, and the centre too.", "Densities of states are of both spins, and are converged to about 5%, except beside narrow peaks and in dips. Those at the Fermi level are averaged over about 0.1 eV, so beside a steep edge they take in its tail.", "The rest of the states lies in shells that aren't named, such as most elements' outer s, or in no orbital, as between the atoms. Most metals' empty p shells aren't projected on, so their neighbours' counts and shares take in part of that weight.", "The d shell of Sc is wide enough to take in part of the neighbours' states, so its weight in the filled states and at the Fermi level can be too high."], "caution": "The crystal's structure or ground state is in some doubt; see the notes after the results.", "structure": {"cell": {"a": 14.102, "b": 21.1, "c": 3.333}, "sites": [["Sc", "2a", 0, 0, 0], ["Sc", "4g", 0.3139, 0, 0], ["Sc", "4i", 0, 0.151, 0], ["Sc", "4i", 0, 0.3713, 0], ["Sc", "8p", 0.2446, 0.3345, 0], ["Mg", "2c", 0.5, 0, 0.5], ["Mg", "8q", 0.1069, 0.2563, 0.5], ["Mg", "8q", 0.1503, 0.071, 0.5], ["Ni", "8q", 0.1461, 0.4001, 0.5]], "relaxed_in": "r²SCAN", "starting_structure": "a calculated one from the Alexandria database"}, "values": {"filled_shells": {"Sc 3d": {"electrons_per_atom": 2.0, "centre_eV": -1.25, "lower_mark_eV": -2.9, "upper_mark_eV": -0.1}, "Ni 3d": {"electrons_per_atom": 8.9, "centre_eV": -2.02, "lower_mark_eV": -2.6, "upper_mark_eV": -1.3}}, "states_at_the_fermi_level_per_eV_per_atom": 0.94, "mean_states_per_eV_per_atom_in_ranges_from_the_fermi_level": {"−1.5 to 0 eV": 0.73, "−0.3 to 0 eV": 0.94, "0 to 0.3 eV": 0.78, "0 to 1.5 eV": 0.85}, "shares_at_the_fermi_level_percent": {"Sc 3d": 65, "Ni 3d": 5, "the rest": 30}, "states_at_the_fermi_level_per_eV_per_atom_of_its_element": {"Sc 3d": 1.34, "Ni 3d": 0.27}}, "ground_state": {"method": "r²SCAN", "program": "our DFT code", "energy_above_hull_meV_per_atom": 11, "magnetic_order": "antiferromagnetic", "kind_of_order_is_decided_in_this_method": false}, "notes_on_the_results": {"notes": ["Within 1.5 eV of the Fermi level the density of states, per eV and atom and averaged over about 0.1 eV, is highest (1.44) at +1.35 eV. Within 1.5 eV of the Fermi level it is lowest (0.47) at −1.25 eV.", "The remaining notes are on the crystal's structure and ground state.", "The magnetic order is undecided, since the lowest states are too close to rank with confidence. DFT often gives a metal weak moments that the real one lacks, so this one's may not be real."]}, "run_times": {"this_property": ["Our DFT code, r²SCAN single point with density of states (48 atoms, 99 k-points, 400-point k-mesh for the density of states, spin-polarised): 14 min on 16 vCPUs (Intel Xeon)."]}}